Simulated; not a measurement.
{"formula": "Cr2(PO4)(P2O7)", "space_group": "C2/c", "property": "Bader charges", "method": {"name": "r²SCAN+U (U = 1 eV on Cr), with Bader's analysis of the density", "program": "our DFT code", "known_error": "In our tests on over 100 crystals, our DFT code's and VASP's mean charges of an element differed by 0.01 e in the median, and by about 0.3 e at most, in perchlorates, where our DFT code's match a calculation with all the electrons."}, "notes": ["Sites are numbered by element in the order of the structure's list, and are given only where an element's atoms differ by 0.05 e or more.", "A Bader charge is not an oxidation state: in a salt it's usually smaller, and in an alloy it also counts how the atoms share the space.", "Our own script averages the atoms' charges, and gives any maximum of the density on a bond between two like atoms of a non-metal or metalloid to those atoms.", "The remaining notes are on the crystal's structure and ground state.", "In our tests on oxides, the gap in r²SCAN with a U missed measured ones by 0.5 eV on average, and was about as often too wide as too narrow.", "r²SCAN+U can choose the wrong magnetic order, or give one to a crystal that really has none."], "caution": "The crystal's structure or ground state is in some doubt; see the notes after the results.", "values": {"mean_charges_e": {"Cr": 2.09, "P": 3.9, "O": -1.44}, "charges_of_unlike_sites_e": {"O1": -1.6, "O2": -1.46, "O3": -1.39, "O4": -1.36, "O5": -1.46, "O6": -1.46}, "mean_basin_volumes_Å3": {"Cr": 7.3, "P": 2.8, "O": 14.6}}, "structure": {"cell": {"a": 11.436, "b": 8.37, "c": 8.713, "beta": 113.72}, "sites": [["Cr", "8f", 0.1259, 0.2392, 0.0391], ["P", "4e", 0, 0.0426, 0.25], ["P", "8f", 0.1097, 0.4364, 0.7099], ["O", "4e", 0, 0.4796, 0.25], ["O", "8f", 0.0446, 0.3232, 0.5652], ["O", "8f", 0.0769, 0.056, 0.9047], ["O", "8f", 0.0949, 0.1474, 0.2122], ["O", "8f", 0.1856, 0.4329, 0.1754], ["O", "8f", 0.1901, 0.3417, 0.8718]], "relaxed_in": "r²SCAN+U (U = 1 eV on Cr)", "starting_structure": "a calculated one from the Materials Project"}, "ground_state": {"method": "r²SCAN+U", "program": "our DFT code", "energy_above_hull_meV_per_atom": 12, "magnetic_order": "ferromagnetic", "kind_of_order_is_decided_in_this_method": false}, "notes_on_the_results": {"notes": ["The basins leave out 4% of the cell, where the density is under 0.001 electrons per bohr³.", "The remaining notes are on the crystal's structure and ground state.", "The magnetic order is undecided, since the lowest states are too close to rank with confidence."]}, "run_times": {"this_property": ["Our DFT code, r²SCAN+U single point with Bader charges (32 atoms, 288 k-points, spin-polarised): 2.8 min on 16 vCPUs (AMD EPYC)."]}}